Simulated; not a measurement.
{"formula": "InAl3P4", "space_group": "P-43m", "property": "a dopant's or impurity's charge states, levels and formation energy", "of": {"defect": "V on Al's site"}, "series": ["Guests on Al's site in InAl3P4 (P-43m)", "V on Al's site in different crystals"], "results": {"r²SCAN": {"method": {"name": "r²SCAN supercell at one k-point, searched from several starting structures in PBEsol, corrected for its size, and set against HSE06's band edges, with the energies of the states that are stable or nearly so from a larger supercell of 96 atoms", "program": "VASP 6.6.1 for the supercells and the alignment of the band edges, and our DFT code for the host's permittivities, gap in HSE06 and competing phases, with our own scripts for the search, the relaxations and the size correction", "known_error": "As it's run here, against 45 measured levels of 3d metals on a site (19 in Si or Ge), this method was 0.21 eV off on average, or 17% of the gap (101% at worst), and mostly too high, where guessing mid-gap is 24% off. Any that it didn't find in the gap (8) count as at its edge. That missed our pass mark, since it often mistook the change from one guest to another. As it's run here, 30 levels of 3d metals were 0.19 eV from measured ones on average, or 22% of their mean depth, and mostly too high. Any that it didn't find in the gap (1) count as at its edge. The tests of the method as it's run here weren't blind: the calculation, and our rules for which values count, were refined after results on those cases had been seen, though nothing was fitted to them. With earlier builds and no larger supercell, a blind test passed our mark on 28 levels of Ti to Cu, nearly all in tetrahedral semiconductors, whose depths were 0.18 eV from measured ones on average (21% of the mean depth), though both in gaps of over 3.5 eV were 0.8 eV too high. Formation energies were checked only for 8 interstitial 3d metals in Si, and were 0.43 eV (16%) from measured ones on average, and mostly too low.", "formation_energies": "They are VASP's, all lowered by 0.04 eV, which is our DFT code's difference from it on single points at a charge of 0, each with its own elements. That is because VASP's PAW files here are lighter."}, "values": {"host_band_gap_in_HSE06_eV": 2.4, "stable_charges": [1, 0, -1], "transition_levels": [{"charges": "+1/0", "above_valence_band_eV": 0.49, "below_conduction_band_eV": 1.91}, {"charges": "0/-1", "above_valence_band_eV": 1.99, "below_conduction_band_eV": 0.41}], "formation_energy_with_fermi_level_at_valence_band_top_eV": {"+2": 1.08, "+1": 0.97, "0": 1.46, "-1": 3.45, "-2": 6.4}, "formation_energy_with_fermi_level_in_mid_gap_eV": 1.46, "growth_for_these_energies": {"favours_the_defect": "most", "chemical_potentials_from_elements_at_0_K_eV": {"V": -1.09, "Al": -0.74}, "in_equilibrium_with": ["the phases into which the crystal would decompose, in its place", "solid AlP from the Materials Project", "solid VP from the Materials Project"]}, "unpaired_electrons": {"+1": 1, "0": 2, "-1": 3}, "capture_of_a_carrier": {"charge_before": 1, "captures": "electron", "zero_phonon_line_eV": 1.91, "relaxation_energy_eV": 0.18, "mean_phonon_energy_meV": 40, "huang_rhys_factor": 4.4, "classical_barrier_to_nonradiative_capture_eV": 4.28, "emission_peak_if_radiative_eV": 1.74, "emission_width_at_300_K_eV": 0.25}}, "bader_charges": {"method": "Bader's partition of r²SCAN's density in our DFT code, on VASP's structures and spins, in units of e. They are usually much smaller than formal charges.", "by_the_cell's_charge": {"+1": {"guest": 1.38, "atom_that_it_replaces": 2.2, "nearest_neighbours": [{"element": "P", "count": 4, "mean_charge": -1.57, "in_the_perfect_crystal": -1.89}]}, "0": {"guest": 1.33, "atom_that_it_replaces": 2.2, "nearest_neighbours": [{"element": "P", "count": 4, "mean_charge": -1.67, "in_the_perfect_crystal": -1.89}]}, "−1": {"guest": 1.18, "atom_that_it_replaces": 2.2, "nearest_neighbours": [{"element": "P", "count": 4, "mean_charge": -1.75, "in_the_perfect_crystal": -1.89}]}}}, "second_code": {"method": "Our DFT code repeated the stable states in r²SCAN as single points on VASP's structures and spins, with its own PAW files and its own energies of the elements. It then searched each for a lower electronic state, with the spin free and the atoms held. The structures, the band edges, any change in a larger supercell and any hydrogen-like estimate are taken from the first calculation, so those aren't checked.", "levels_above_valence_band": {"(+1/0)": {"VASP_eV": 0.49, "dft_eV": 0.48, "difference_as_percent_of_the_gap": -0.2}, "(0/−1)": {"VASP_eV": 1.99, "dft_eV": 1.99, "difference_as_percent_of_the_gap": 0.0}}, "formation_energy_from_the_elements_in_mid_gap": {"VASP_eV": 1.15, "dft_eV": 1.11, "difference_as_percent": -3.6}, "search_by_charge": {"+1": "It found no state more than 0.05 eV lower.", "0": "It found no state more than 0.05 eV lower.", "−1": "It found no state more than 0.05 eV lower."}}}, "HSE06": {"method": {"name": "HSE06 supercell at one k-point, with the atoms relaxed from where r²SCAN left them after a search in PBEsol, and corrected for its size, with r²SCAN's changes of energy in a larger supercell of 96 atoms", "program": "Our DFT code, after the semilocal runs in VASP 6.6.1, with our own scripts for the search, the relaxations and the size correction", "known_error": "As it's run here, against 45 measured levels of 3d metals on a site (19 in Si or Ge), this method was 0.18 eV off on average, or 16% of the gap (101% at worst), where guessing mid-gap is 24% off. Any that it didn't find in the gap (7) count as at its edge. That missed our pass mark, since it often mistook the change from one guest to another. As it's run here, 30 levels of 3d metals were 0.18 eV from measured ones on average, or 21% of their mean depth. Any that it didn't find in the gap (5) count as at its edge. The tests of the method as it's run here weren't blind: the calculation, and our rules for which values count, were refined after results on those cases had been seen, though nothing was fitted to them."}, "values": {"host_band_gap_eV": 2.4, "stable_charges": [1, 0, -1], "transition_levels": [{"charges": "+1/0", "above_valence_band_eV": 0.12, "below_conduction_band_eV": 2.28}, {"charges": "0/-1", "above_valence_band_eV": 1.81, "below_conduction_band_eV": 0.59}], "capture_of_a_carrier": {"charge_before": -1, "captures": "hole", "zero_phonon_line_eV": 1.81, "relaxation_energy_eV": 0.18, "mean_phonon_energy_meV": 41, "huang_rhys_factor": 4.4, "classical_barrier_to_nonradiative_capture_eV": 3.7, "emission_peak_if_radiative_eV": 1.63, "emission_width_at_300_K_eV": 0.25}}}, "DD-RSH-CAM": {"method": {"name": "DD-RSH-CAM supercell at one k-point, with the atoms relaxed from where r²SCAN left them after a search in PBEsol, and corrected for its size, with r²SCAN's changes of energy in a larger supercell of 96 atoms", "program": "Our DFT code, after the semilocal runs in VASP 6.6.1, with our own scripts for the search, the relaxations and the size correction", "known_error": "As it's run here, against 42 measured levels of 3d metals on a site (19 in Si or Ge), this method was 0.23 eV off on average, or 19% of the gap (89% at worst), where guessing mid-gap is 24% off. Any that it didn't find in the gap (7) count as at its edge. That missed our pass mark, since it often mistook the change from one guest to another. It gave no value for 3 more. As it's run here, 27 levels of 3d metals were 0.44 eV from measured ones on average, or 51% of their mean depth. We count that as a miss. Any that it didn't find in the gap (7) count as at its edge. It gave no value for 3 more, which may be the harder ones. The tests of the method as it's run here weren't blind: the calculation, and our rules for which values count, were refined after results on those cases had been seen, though nothing was fitted to them."}, "values": {"host_band_gap_eV": 2.55, "stable_charges": [0, -1], "transition_levels": [{"charges": "0/-1", "above_valence_band_eV": 1.76, "below_conduction_band_eV": 0.79}], "capture_of_a_carrier": {"charge_before": -1, "captures": "hole", "zero_phonon_line_eV": 1.76, "relaxation_energy_eV": 0.24, "mean_phonon_energy_meV": 38, "huang_rhys_factor": 6.3, "classical_barrier_to_nonradiative_capture_eV": 2.39, "emission_peak_if_radiative_eV": 1.52, "emission_width_at_300_K_eV": 0.28}}}}, "agreement": "The functionals r²SCAN, HSE06 and DD-RSH-CAM agree that this defect can turn negative (an acceptor level), but not on whether it can also turn positive (a donor level): in r²SCAN and HSE06 it is stable at a charge of +1, 0 and −1; in DD-RSH-CAM at 0 and −1. A level counts here however deep it is, and needn't dope the crystal. Of the levels that can be compared, (+1/0) differs most: r²SCAN and HSE06 put it 20% and 5% of the way up their gaps, and differ by 15% of the gap. These results aren't independent: the hybrids start from r²SCAN's structures and spins, or from each other's, and try no other charge, and r²SCAN takes HSE06's band edges.", "formation_energy_from_the_elements_in_mid_gap": {"about": "The guest comes from its element at 0 K, and any atom that it replaces returns to its own, so no compound limits their chemical potentials. The Fermi level is in the middle of HSE06's gap, and each method has its own lowest charge there. The elements have r²SCAN's structures and magnetic orders in each method, but for weak moments and moves worth under 0.05 eV, and any change that r²SCAN found in a larger supercell is added in each. Unless it's noted otherwise, the r²SCAN and rev-vdW-DF2 values are VASP's, shifted by our DFT code's difference from it on single points in r²SCAN. The HSE06 value comes from the same code and supercells as its levels, with no dispersion forces. The rev-vdW-DF2 value comes from single points in VASP on r²SCAN's structures and spins, at each charge within 0.5 eV of the lowest in r²SCAN. HSE06's and rev-vdW-DF2's formation energies haven't been checked against measurements. HSE06's value rests on elemental V, and a hybrid is poorly suited to a metal with partly filled d bands.", "r²SCAN": {"program": "VASP, shifted towards our DFT code", "charge": 0, "energy_eV": 1.11}, "HSE06": {"program": "our DFT code", "charge": 0, "energy_eV": 0.55, "by_charge_with_fermi_level_at_valence_band_top_eV": {"+1": 0.43, "0": 0.55, "−1": 2.36}}, "rev-vdW-DF2": {"program": "VASP, shifted towards our DFT code", "charge": 0, "energy_eV": 1.66}, "agreement": {"on_the_sign": "they agree", "spread_eV": 1.11, "spread_as_percent_of_the_mean_size": 100}}, "explaining_quantities": {"about": "These are for the first supercell, and the charges that came out stable, except those whose energy is only an estimate. Each functional relaxes from the last one's structure, and stops once it's predicted to gain under 8 meV more (16 in r²SCAN, after its first step), so distances may be a few hundredths of an Å off its own minimum, or still the last one's. One k-point can split bonds that should be equal, by as much as 6% for a soft centre in a narrow gap, and so a splitting of that size doesn't show a real distortion. A guest's move off its site may be false too. Orbitals are Kohn–Sham ones at the supercell's one k-point, which misses the band edges, and count from that functional's own valence-band top with no correction for the cell's charge, so they aren't transition levels. The nearest atoms needn't all be bonded.", "host_band_edges_on_r²SCAN's_structure_with_the_mean_potentials_aligned": {"r²SCAN": {"valence_band_top_eV": 0.0, "conduction_band_bottom_eV": 2.06}, "HSE06": {"valence_band_top_eV": -0.28, "conduction_band_bottom_eV": 2.12}}, "host_static_permittivity_in_r²SCAN_principal_values": [10.2, 10.2, 10.2], "r²SCAN": {"moments_and_shares": "within VASP's atomic spheres", "nearest_atoms_of_the_replaced_atom_Å": {"P": [2.38, 2.38, 2.38, 2.38]}, "by_charge": {"+1": {"nearest_atoms_Å": {"P": [2.35, 2.35, 2.35, 2.35]}, "guest_off_its_site_Å": 0.01, "largest_move_of_a_host_atom_Å": 0.07, "the_cell's_moment_μB": 1, "moment_on_the_guest_μB": 1.18, "highest_filled_orbital": {"eV": -0.22, "percent_on_the_guest": 71}, "lowest_empty_orbital": {"eV": 0.5, "percent_on_the_guest": 76}}, "0": {"nearest_atoms_Å": {"P": [2.4, 2.4, 2.4, 2.4]}, "guest_off_its_site_Å": 0.01, "largest_move_of_a_host_atom_Å": 0.03, "the_cell's_moment_μB": 2, "moment_on_the_guest_μB": 1.88, "highest_filled_orbital": {"eV": 0.26, "percent_on_the_guest": 73}, "lowest_empty_orbital": {"eV": 1.59, "percent_on_the_guest": 80}}, "-1": {"nearest_atoms_Å": {"P": [2.43, 2.43, 2.43, 2.43]}, "guest_off_its_site_Å": 0.03, "largest_move_of_a_host_atom_Å": 0.09, "the_cell's_moment_μB": 3, "moment_on_the_guest_μB": 2.35, "highest_filled_orbital": {"eV": 1.62, "percent_on_the_guest": 81}, "lowest_empty_orbital": {"eV": 2.28, "percent_on_the_guest": 69}}}}, "HSE06": {"moments_and_shares": "Hirshfeld's and Voronoi's, in our DFT code", "nearest_atoms_of_the_replaced_atom_Å": {"P": [2.38, 2.38, 2.38, 2.38]}, "by_charge": {"+1": {"nearest_atoms_Å": {"P": [2.35, 2.35, 2.35, 2.35]}, "guest_off_its_site_Å": 0.01, "largest_move_of_a_host_atom_Å": 0.09, "the_cell's_moment_μB": 1, "moment_on_the_guest_μB": 1.25, "highest_filled_orbital": {"eV": -0.51, "percent_on_the_guest": 2}, "lowest_empty_orbital": {"eV": 1.15, "percent_on_the_guest": 61}}, "0": {"nearest_atoms_Å": {"P": [2.4, 2.4, 2.41, 2.41]}, "guest_off_its_site_Å": 0.01, "largest_move_of_a_host_atom_Å": 0.05, "the_cell's_moment_μB": 2, "moment_on_the_guest_μB": 1.96, "highest_filled_orbital": {"eV": -0.25, "percent_on_the_guest": 23}, "lowest_empty_orbital": {"eV": 2.18, "percent_on_the_guest": 51}}, "-1": {"nearest_atoms_Å": {"P": [2.45, 2.45, 2.46, 2.46]}, "guest_off_its_site_Å": 0.07, "largest_move_of_a_host_atom_Å": 0.13, "the_cell's_moment_μB": 3, "moment_on_the_guest_μB": 2.58, "highest_filled_orbital": {"eV": 1.14, "percent_on_the_guest": 55}, "lowest_empty_orbital": {"eV": 2.82, "percent_on_the_guest": 14}}}}, "DD-RSH-CAM": {"moments_and_shares": "Hirshfeld's and Voronoi's, in our DFT code", "nearest_atoms_of_the_replaced_atom_Å": {"P": [2.38, 2.38, 2.38, 2.38]}, "by_charge": {"0": {"nearest_atoms_Å": {"P": [2.42, 2.42, 2.42, 2.42]}, "guest_off_its_site_Å": 0.01, "largest_move_of_a_host_atom_Å": 0.06, "the_cell's_moment_μB": 2, "moment_on_the_guest_μB": 2.01, "highest_filled_orbital": {"eV": -0.42, "percent_on_the_guest": 3}, "lowest_empty_orbital": {"eV": 2.53, "percent_on_the_guest": 44}}, "-1": {"nearest_atoms_Å": {"P": [2.48, 2.48, 2.49, 2.49]}, "guest_off_its_site_Å": 0.11, "largest_move_of_a_host_atom_Å": 0.18, "the_cell's_moment_μB": 3, "moment_on_the_guest_μB": 2.67, "highest_filled_orbital": {"eV": 0.63, "percent_on_the_guest": 42}, "lowest_empty_orbital": {"eV": 3.01, "percent_on_the_guest": 5}}}}}, "structure": {"host": {"relaxed_in": "r²SCAN", "relaxed_by": "our DFT code", "cell": {"a": 5.579}, "sites": [["In", "1a", 0, 0, 0], ["Al", "3c", 0, 0.5, 0.5], ["P", "4e", 0.261, 0.261, 0.261]], "starting_structure": "an ordered model of a disordered alloy, made by putting other elements into a structure from the Materials Project or the Crystallography Open Database and relaxing it with the learned potential PET-OMat"}, "defect_in_r²SCAN": {"supercell_vectors_Å": [[-5.579, -5.579, 5.579], [-5.579, 5.579, 5.579], [-5.579, 0.0, -11.159]], "the_16_nearest_atoms_from_the_guest_by_charge_Å": {"+1": [["P", 1.49, 1.29, 1.28], ["P", 1.48, -1.29, -1.3], ["P", -1.48, -1.29, 1.29], ["P", -1.49, 1.29, -1.29], ["In", 0.05, -2.77, 2.76], ["In", -0.01, 2.77, 2.76], ["In", 0.01, 2.76, -2.78], ["In", -0.04, -2.77, -2.77], ["Al", -2.82, 0.02, 2.81], ["Al", -2.82, -2.8, -0.02], ["Al", 2.83, -0.03, 2.79], ["Al", 2.82, -2.8, 0.01], ["Al", -2.82, -0.03, -2.8], ["Al", -2.82, 2.81, 0.02], ["Al", 2.82, 0.02, -2.81], ["Al", 2.82, 2.81, -0.04]], "0": [["P", 1.49, 1.33, 1.33], ["P", -1.48, 1.33, -1.34], ["P", 1.48, -1.34, -1.34], ["P", -1.48, -1.34, 1.34], ["In", 0.01, 2.78, 2.78], ["In", 0.02, -2.79, 2.77], ["In", 0.0, 2.78, -2.78], ["In", -0.01, -2.79, -2.78], ["Al", -2.8, 0.0, 2.8], ["Al", -2.8, 2.8, 0.01], ["Al", -2.81, -2.8, 0.0], ["Al", -2.81, -0.01, -2.79], ["Al", 2.82, -0.01, 2.79], ["Al", 2.81, 2.8, -0.01], ["Al", 2.81, 0.0, -2.8], ["Al", 2.81, -2.8, -0.01]], "-1": [["P", -1.54, -1.31, 1.34], ["P", 1.54, -1.31, -1.35], ["P", 1.53, 1.36, 1.31], ["P", -1.52, 1.36, -1.32], ["In", -0.01, -2.73, 2.74], ["In", 0.02, -2.73, -2.75], ["In", 0.04, 2.78, 2.74], ["In", -0.03, 2.78, -2.75], ["Al", -2.83, -2.77, 0.03], ["Al", 2.83, 0.04, 2.77], ["Al", 2.83, -2.77, -0.04], ["Al", -2.82, 0.04, -2.78], ["Al", -2.83, 0.01, 2.79], ["Al", 2.84, 0.01, -2.79], ["Al", -2.82, 2.82, -0.01], ["Al", 2.82, 2.82, 0.0]]}}}, "notes": {"on all the methods": ["Charges from +2 to −2 were calculated, in a supercell of 48 atoms whose images lie 9.7 Å apart. There, at one mean-value k-point, away from Γ, VASP relaxed 40 defect structures with PBEsol, and then, with r²SCAN, the best at each charge that the defect held. A relaxation stops, often at its first step in the second functional, once it is predicted to gain under 4 meV more in the first or 8 meV in the second (16 after its first step), and that gain is counted. One that runs out of steps may have up to 50 meV left. The size correction (after Kumagai and Oba) uses a static permittivity of 10.2. Of the structures in PBEsol, 16 began from random distortions, at charges of +2, +1, 0 and −1. Where PBEsol left other forms near the best there, the lowest few were relaxed in r²SCAN too. That stage found no clearly lower state that is counted.", "Only the nearest neighbours are listed, so longer bonds may be left out.", "Every value leaves out spin–orbit coupling, which in r²SCAN narrows the host's gap by 0.04 eV (2%).", "The host was relaxed with its symmetry kept. On a coarser k-mesh that both codes took, VASP's gap with the supercell's PAW files differs from our DFT code's in HSE06 by +0.001 eV (+0.1%), and in DD-RSH-CAM by +0.004 eV (+0.1%).", "DD-RSH-CAM's share of exact exchange comes from the electronic permittivity in r²SCAN, and wasn't made self-consistent. Fitted to the screening in the random-phase approximation on r²SCAN's bands, its inverse range is 1.23 Å⁻¹.", "The search can still miss a lower structure. In 91 settled defects of a random sample, twelve further random starting structures at each charge that they held lowered the least energy at some Fermi level by over 0.1 eV in 11, in r²SCAN's first supercell. The median of those falls was 0.4 eV (17% of the gap), and the largest 1.9 eV. Counting unstable charges too, 27 of 424 states fell by over 0.1 eV. This record's values include no such further random structures.", "To scale any error here, 0.1 eV is 4.2% of this crystal's gap in HSE06. The tests and other runs of ours that the methods' notes cite mostly used earlier builds of the programs."], "on r²SCAN": ["Aligned by the mean electrostatic potential, HSE06's valence-band top lies 0.28 eV below r²SCAN's, and its conduction-band bottom 0.06 eV above r²SCAN's, whose gap is 2.06 eV with the supercell's settings. Unless it is said below, a deep level stays put while those edges move, so its depth changes by that edge's shift.", "With r²SCAN, VASP also relaxed the states that are stable or nearly so in a larger supercell, of 96 atoms whose images lie 13.7 Å apart, and corrected them likewise. That changed their energies by −0.10 eV at +2, −0.03 eV at +1, −0.02 eV at 0 and −0.01 eV at −1. The results include those changes, while the structures and the relaxation that follows a capture are the first cell's. Any other charge takes the change of the nearest one that was repeated. Counting from the valence-band top, the first cell alone gave (+1/0) at 0.47 eV; (0/−1) at 1.99 eV.", "At a charge of +1, with one unpaired electron and 81% of the atoms' spin on one V, it has 4 P at 2.35 Å, where Al had 4 P at 2.38 Å. At a charge of 0, with two unpaired electrons and 89% of the atoms' spin on one V, it has 4 P at 2.40 Å, where Al had 4 P at 2.38 Å. At a charge of −1, with three unpaired electrons and 89% of the atoms' spin on one V, it has 4 P at 2.43 Å, where Al had 4 P at 2.38 Å.", "These energies put the crystal 12 meV per atom above its competing phases of other formulas, which is within the functional's error, so it is taken as level with them, which narrows the chemical potentials' range or fixes them.", "At a charge of +1 the defect can capture an electron from the conduction-band bottom, which frees 1.91 eV. The atoms then move, by 1.1 amu^½ Å in mass-weighted distance, and give 0.18 eV to phonons, so the emission peaks at 1.74 eV. Of that relaxation, 0.05 eV is the correction for the cell's size, mostly for the ions' polarisation beyond it. The motion and its forces are only those within the cell. By the forces that set off that motion, the phonons' mean energy is 40 meV, and so the Huang–Rhys factor is 4.4. That makes the band 0.20 eV wide at half its height in the cold, and 0.25 eV at 300 K. The two states' parabolas cross 4.3 eV up, which is the classical barrier to capture without light. Any error in HSE06's gap passes into these energies. Stiff modes rule the phonons' mean energy, so the Huang–Rhys factor is a lower bound. This isn't the light of a transition within V's own d or f shells, which wasn't calculated. In our tests of an earlier version of this method in GaN, emission peaks were 0.15 to 0.9 eV too low, or 4 to 26% of its gap.", "Where V has a partly filled d or f shell, its levels are less sure, since r²SCAN misplaces such a shell.", "HSE06 often makes so wide a gap too narrow, by a few tenths of an eV or, in the widest, by over 2 eV, so levels may lie further from one edge or both than is given, and one just inside the true gap may be missed. The edges' error also passes into the formation energies of charged states, and of those with a shallow or localised carrier.", "The chemical potentials rest on energies at 0 K in r²SCAN, by our DFT code, of the elements, the host and any competing phases, each relaxed within its symmetry and searched for lower magnetic states in small cells. Those phases were picked from lists of known and predicted crystals by earlier calculations and learned potentials' estimates, so one may have been missed. Unmeasured cells that seem to be only the host with a little of the guest weren't counted.", "The formation energy depends only on the difference between the two chemical potentials, and other pairs may give the same."], "on HSE06": ["Our DFT code then relaxed the perfect cell and five of the defect's structures in HSE06, on the same lattice. The perfect cell's atoms moved by up to 0.01 Å, which gained 0.00 eV, and the defect's structures were given the same moves beforehand. The valence-band top and the gap of 2.40 eV are HSE06's by our DFT code for the crystal's own cell, whose atoms were relaxed likewise, but on a k-mesh and with its symmetry kept. That hardly changed the gap.", "At each structure's end our DFT code searched for a lower electronic state, with the net spin free. The atoms were held in that search, so it can miss a state that is lower only once they have moved. For the states that count it found none more than 0.03 eV lower.", "With r²SCAN, VASP also relaxed the states that are stable or nearly so in a larger supercell, of 96 atoms whose images lie 13.7 Å apart, and corrected them likewise. That changed their energies by −0.10 eV at +2, −0.03 eV at +1, −0.02 eV at 0 and −0.01 eV at −1. HSE06 wasn't run in that cell, and its energies at those charges are given the same changes. Any other charge takes the change of the nearest one that was repeated.", "As the Fermi level rises through the gap, the defect's charge goes from +1 to 0, then −1. (+1/0) lies 0.12 eV above the valence-band top and 2.28 eV below the conduction-band bottom. (0/−1) lies 1.81 eV above the valence-band top and 0.59 eV below the conduction-band bottom.", "Counting from the valence-band top, the study from r²SCAN's energies, in the same gap, has (+1/0) at 0.49 eV; (0/−1) at 1.99 eV.", "At a charge of +1, with one unpaired electron and 82% of the atoms' spin on one V, it has 4 P at 2.35 Å, where Al had 4 P at 2.38 Å. At a charge of 0, with two unpaired electrons and 96% of the atoms' spin on one V, it has 4 P at 2.41 Å, where Al had 4 P at 2.38 Å. At a charge of −1, with three unpaired electrons and 86% of the atoms' spin on one V, it has 4 P at 2.45 Å, where Al had 4 P at 2.38 Å.", "The defect's own relaxation in HSE06 gained 0.01 eV at +2, 0.00 eV at +1, 0.01 eV at 0, 0.02 eV at −1 and 0.01 eV at −2.", "At a charge of −1 the defect can capture a hole from the valence-band top, which frees 1.81 eV. The atoms then move, by 1.5 amu^½ Å in mass-weighted distance, and give 0.18 eV to phonons, so the emission peaks at 1.63 eV. Of that relaxation, 0.06 eV is the correction for the cell's size, mostly for the ions' polarisation beyond it. The motion and its forces are only those within the cell. By the forces that set off that motion, the phonons' mean energy is 41 meV, and so the Huang–Rhys factor is 4.4. That makes the band 0.20 eV wide at half its height in the cold, and 0.25 eV at 300 K. The two states' parabolas cross 3.7 eV up, which is the classical barrier to capture without light. Any error in HSE06's gap passes into these energies. Stiff modes rule the phonons' mean energy, so the Huang–Rhys factor is a lower bound. This isn't the light of a transition within V's own d or f shells, which wasn't calculated. This hybrid's light, as it's calculated here, wasn't checked against measurement.", "Where V has a partly filled d or f shell, its levels are less sure, since its starting structures and spins come from semilocal functionals, and a hybrid too can misplace such a shell.", "HSE06 often makes so wide a gap too narrow, by a few tenths of an eV or, in the widest, by over 2 eV, so levels may lie further from one edge or both than is given, and one just inside the true gap may be missed."], "on DD-RSH-CAM": ["Our DFT code then relaxed the perfect cell and five of the defect's structures in DD-RSH-CAM, on the same lattice. The perfect cell's atoms hardly moved. The valence-band top and the gap of 2.55 eV are DD-RSH-CAM's by our DFT code for the crystal's own cell, whose atoms were relaxed likewise, but on a k-mesh and with its symmetry kept. That hardly changed the gap. DD-RSH-CAM's share of exact exchange falls from 100% at short range to 13% at long range, which is the inverse of the crystal's electronic permittivity, and is half way between at 0.4 Å.", "At each structure's end our DFT code searched for a lower electronic state, with the net spin free. The atoms were held in that search, so it can miss a state that is lower only once they have moved. For the states that count it found none more than 0.03 eV lower.", "With r²SCAN, VASP also relaxed the states that are stable or nearly so in a larger supercell, of 96 atoms whose images lie 13.7 Å apart, and corrected them likewise. That changed their energies by −0.10 eV at +2, −0.03 eV at +1, −0.02 eV at 0 and −0.01 eV at −1. DD-RSH-CAM wasn't run in that cell, and its energies at those charges are given the same changes. Any other charge takes the change of the nearest one that was repeated.", "As the Fermi level rises through the gap, the defect's charge goes from 0 to −1. (0/−1) lies 1.76 eV above the valence-band top and 0.79 eV below the conduction-band bottom. No positive state was found to be stable in the gap (though the crossing (+1/0) lies only 0.22 eV inside the valence band).", "Counting from the valence-band top, the study from r²SCAN's energies, in HSE06's gap of 2.4 eV, has (+1/0) at 0.49 eV; (0/−1) at 1.99 eV. That puts (+1/0) 1.91 eV and (0/−1) 0.41 eV below HSE06's conduction-band bottom.", "At a charge of 0, with two unpaired electrons and 96% of the atoms' spin on one V, it has 4 P at 2.42 Å, where Al had 4 P at 2.38 Å. At a charge of −1, with three unpaired electrons and 89% of the atoms' spin on one V, it has 4 P at 2.48 Å, where Al had 4 P at 2.38 Å.", "In DD-RSH-CAM some of the charge is in a band at a charge of −2, so that state is left out.", "The defect's own relaxation in DD-RSH-CAM gained 0.02 eV at +2, 0.00 eV at +1, 0.01 eV at 0 and 0.07 eV at −1.", "At a charge of −1 the defect can capture a hole from the valence-band top, which frees 1.76 eV. The atoms then move, by 1.7 amu^½ Å in mass-weighted distance, and give 0.24 eV to phonons, so the emission peaks at 1.52 eV. Of that relaxation, 0.06 eV is the correction for the cell's size, mostly for the ions' polarisation beyond it. The motion and its forces are only those within the cell. By the forces that set off that motion, the phonons' mean energy is 38 meV, and so the Huang–Rhys factor is 6.3. That makes the band 0.23 eV wide at half its height in the cold, and 0.28 eV at 300 K. The two states' parabolas cross 2.4 eV up, which is the classical barrier to capture without light. Any error in DD-RSH-CAM's gap passes into these energies. Stiff modes rule the phonons' mean energy, so the Huang–Rhys factor is a lower bound. This isn't the light of a transition within V's own d or f shells, which wasn't calculated. This hybrid's light, as it's calculated here, wasn't checked against measurement.", "Where V has a partly filled d or f shell, its levels are less sure, since its starting structures and spins come from semilocal functionals, and a hybrid too can misplace such a shell."]}, "run_times": ["HSE06 single point, with a search for lower states, in our DFT code, 2 runs (48 atoms): 131 to 178 s each on 8 vCPUs (AMD EPYC, Intel Xeon).", "HSE06 relaxation, with a search for lower states, in our DFT code, 6 runs (48 atoms): 143 to 1,055 s each on 8 vCPUs (AMD EPYC, Intel Xeon).", "HSE06 band edges of the host in our DFT code, 2 runs (8 atoms): 6 to 10 s each on 16 vCPUs (AMD EPYC, Intel Xeon).", "HSE06 relaxation of the host's own cell in our DFT code (8 atoms): 13 s on 8 vCPUs (AMD EPYC).", "DD-RSH-CAM single point, with a search for lower states, in our DFT code, 2 runs (48 atoms): 201 to 297 s each on 8 vCPUs (AMD EPYC, Intel Xeon).", "DD-RSH-CAM relaxation, with a search for lower states, in our DFT code, 6 runs (48 atoms): 64 to 1,934 s each on 8 vCPUs (AMD EPYC, Intel Xeon).", "DD-RSH-CAM band edges of the host in our DFT code, 2 runs (8 atoms): 11 to 21 s each on 16 vCPUs (Intel Xeon).", "DD-RSH-CAM relaxation of the host's own cell in our DFT code (8 atoms): 36 s on 8 vCPUs (Intel Xeon).", "HSE06 single point of a reference in our DFT code, 2 runs (1 atoms): 7 to 14 s each on 8 vCPUs (AMD EPYC).", "r²SCAN single point, with a search for lower states, in our DFT code, 4 runs (48 atoms): 38 to 70 s each on 8 vCPUs (AMD EPYC, Intel Xeon).", "r²SCAN single point of a reference in our DFT code, 2 runs (1 atoms): 2 to 3 s each on 8 vCPUs (AMD EPYC)."]}